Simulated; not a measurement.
{"material": "Fe(110) on ZrSiO₄(101) (zircon structure)", "family": "metal films on oxides and halides", "design": {"metal": "Fe(110)", "substrate": "ZrSiO4(101)"}, "interface": "Fe(110) on ZrSiO₄(101) (zircon structure)", "metal_structure": "bcc", "model": "A clean film on a clean face, at 0 K. It is strained to a common cell with at least six of its atoms to a layer, and never to a smaller one or a multiple of that, even where the two lattices match, so it usually meets the face at many different sites. The work of adhesion is the work to part them, or twice the metal's surface energy if that is less. The contact angle follows from it by the Young–Dupré equation.", "method": "r²SCAN+rVV10 with PAW at 450 eV, in the DFT code. The learned potential PET-MAD searched for the face's reconstruction and the film's placing, and DFT relaxed the lowest that it found, with the ceramic's lower half held and the film's outer layers rigid. There is no dipole correction. Each material's crystal and surface energy, and an insulator's band edges, were calculated once beforehand, and aren't among this design's timed runs.", "check_against_measurements": {"summary": "The work of adhesion was compared with published wetting, mostly read at second hand (Harding 1970, Ogino 1973, Li 1992, Gladkikh 2015, and others). Nearly all is of liquid drops, whose works were divided by 0.78, the median ratio of the liquids' measured tensions to the calculated surface energies. On 46 pairs, changes were 0.73 J/m² off, against 0.84 for predicting none, but changes of substrate alone were no better than predicting none, and Fe, Co and Ni on silica came out about 1 J/m² too low. So the least change is supported only for a change of metal. A single contact angle, fitted to all pairs, does better, at 0.60. Pairs that reacted in the laboratory were left out, though some are allowed here, such as Ti on MgO. The angle was not scored, and the height and the barrier are unchecked. Three pairs that were found later, on Y₂O₃ and BaTiO₃, were missed by 0.4 to 0.6 J/m², and leave those figures nearly as they are. Only 16 of the listed crystals were compared, so the rest are unchecked, as are films of Sb, Bi and compounds.", "properties": {"work of adhesion": {"bar": "missed, with an error in a change of 0.73 J/m² where at most 0.45 was allowed, and 73% of signs right where 80% were needed", "least_change_taken_as_resolved": "0.8 J/m²"}}, "failed": {"a work of adhesion's change between two substrates": "an error in a change of 0.68 J/m², against a bar of 0.45 and 0.60 for predicting no change"}}, "warnings": ["PET-MAD has no spin and distorts iron films, so this placing is little better than random. A defect left in the film can lower the work by about 0.25 J/m².", "The pair was screened for reactions by a potential with no spin, which can miss this metal's."], "work_of_adhesion_J_per_m2": 1.5, "work_to_part_J_per_m2": 1.5, "work_to_part_before_sides_relax_J_per_m2": 2.26, "work_to_part_by_PET_MAD_J_per_m2": 1.82, "given_back_as_sides_relax_J_per_m2": {"film": 0.4, "ceramic": 0.36}, "contact_angle_degrees": 118, "metal_surface_energy_J_per_m2": 2.84, "ceramic_surface_energy_mean_of_both_faces_J_per_m2": 1.92, "first_layer_above_highest_ceramic_atom_angstrom": 2.06, "first_layer_to_nearest_ceramic_atom": {"Fe–Zr": {"least_angstrom": 2.6, "mean_angstrom": 3.0, "film_atoms": 15, "film_atoms_near_the_least": 7, "near_means_within_angstrom": 0.35}, "Fe–O": {"least_angstrom": 1.95, "mean_angstrom": 2.55, "film_atoms": 15, "film_atoms_near_the_least": 8, "near_means_within_angstrom": 0.35}, "Fe–Si": {"least_angstrom": 2.98, "mean_angstrom": 3.65, "film_atoms": 15, "film_atoms_near_the_least": 3, "near_means_within_angstrom": 0.35}}, "in_the_top_angstrom_of_a_cell_of_the_bare_face": "4 O, 1 Zr and 1 Si", "area_angstrom2": 88.3, "film_principal_strains": [0.0408, -0.018], "angle_as_laid_between_film_shortest_in_plane_bond_and_face_shortest_repeat_degrees": 16.6, "k_mesh": [3, 3, 1], "electron_barrier_with_HSE06_edges_eV": 2.49, "ceramic_HSE06_gap_on_its_mesh_eV": 6.51, "barrier_range_over_the_middle_atoms_eV": 0.68, "barrier_definition": "The bulk's HSE06 conduction edge, lined up on the electrostatic potential at the slab's middle atoms, less the slab's r²SCAN+rVV10 Fermi level. The range is the span of those atoms' line-ups. That span is between single sites of a thin, relaxed slab, and isn't the mean's error. In 173 test designs the innermost atoms alone moved the mean by at most about 0.25 eV.", "bulk_HSE06_and_r2SCAN_edges_seconds_on_16_CPUs": 24, "structure_relaxed_by_PET_MAD": {"cell_angstrom": [[-7.16, 5.308, 0.0], [-2.322, -10.616, 0.0], [0.0, 0.0, 25.895]], "elements": ["Zr", "Zr", "Zr", "O", "O", "O", "O", "O", "O", "O", "O", "O", "O", "O", "O", "Si", "Si", "Si", "Si", "Si", "Si", "O", "O", "O", "O", "O", "O", "O", "O", "O", "O", "O", "O", "Zr", "Zr", "Zr", "Zr", "Zr", "Zr", "O", "O", "O", "O", "O", "O", "O", "O", "O", "O", "O", "O", "Si", "Si", "Si", "Si", "Si", "Si", "O", "O", "O", "O", "O", "O", "O", "O", "O", "O", "O", "O", "Zr", "Zr", "Zr", "Fe", "Fe", "Fe", "Fe", "Fe", "Fe", "Fe", "Fe", "Fe", "Fe", "Fe", "Fe", "Fe", "Fe", "Fe", "Fe", "Fe", "Fe", "Fe", "Fe", "Fe", "Fe", "Fe", "Fe", "Fe", "Fe", "Fe", "Fe", "Fe", "Fe", "Fe", "Fe", "Fe", "Fe", "Fe", "Fe", "Fe", "Fe", "Fe", "Fe", "Fe", "Fe", "Fe", "Fe", "Fe", "Fe", "Fe", "Fe", "Fe", "Fe", "Fe", "Fe", "Fe", "Fe", "Fe", "Fe", "Fe", "Fe", "Fe", "Fe"], "positions_angstrom": [[-3.127, -3.85, 5.588], [-4.74, 1.458, 5.588], [-8.674, -3.85, 5.588], [-2.134, -2.098, 5.5], [-6.069, -7.406, 5.5], [-7.682, -2.098, 5.5], [-0.579, -0.001, 5.5], [-4.514, -5.309, 5.5], [-6.127, -0.001, 5.5], [-6.362, 2.661, 5.89], [-3.137, -7.955, 5.89], [-4.75, -2.647, 5.89], [-1.56, -5.011, 6.271], [-3.173, 0.297, 6.271], [-7.108, -5.011, 6.271], [-1.833, -0.696, 6.243], [-5.768, -6.004, 6.243], [-7.381, -0.696, 6.243], [-4.689, -2.692, 7.475], [-6.302, 2.616, 7.475], [-3.076, -8.001, 7.475], [-3.359, -3.679, 7.636], [-4.972, 1.629, 7.636], [-8.907, -3.679, 7.636], [-1.708, -0.789, 7.909], [-5.643, -6.097, 7.909], [-7.256, -0.789, 7.909], [-7.579, 2.037, 8.271], [-4.353, -8.579, 8.271], [-5.966, -3.271, 8.271], [-4.506, -1.303, 8.271], [-6.119, 4.005, 8.271], [-2.894, -6.611, 8.271], [-1.839, -4.806, 8.592], [-3.452, 0.502, 8.592], [-7.386, -4.806, 8.592], [-0.733, -1.524, 9.64], [-4.663, -6.822, 9.608], [-6.261, -1.517, 9.647], [-3.608, -5.067, 10.137], [-5.196, 0.292, 10.09], [-9.146, -5.018, 9.988], [-2.134, -3.083, 10.083], [-3.716, 2.272, 10.117], [-7.69, -3.067, 10.002], [-2.46, -0.201, 10.306], [-6.333, -5.596, 10.564], [-8.027, -0.266, 10.292], [-6.342, 2.696, 10.679], [-3.175, -7.931, 10.678], [-4.755, -2.665, 10.695], [-3.442, -3.627, 10.886], [-5.047, 1.712, 10.868], [-9.019, -3.602, 10.751], [-2.307, -0.276, 11.93], [-6.298, -5.592, 12.206], [-7.911, -0.378, 11.912], [-0.981, -1.211, 11.893], [-5.09, -6.573, 12.658], [-6.622, -1.362, 11.916], [-3.359, -3.64, 12.507], [-5.001, 1.686, 12.494], [-8.89, -3.707, 12.355], [-3.527, -0.97, 12.706], [-7.683, -6.088, 12.994], [-2.056, -6.216, 12.696], [-7.612, 1.012, 12.653], [-2.205, 1.128, 12.721], [-6.077, -4.152, 12.944], [-6.761, 2.882, 12.821], [-3.41, -7.764, 12.873], [-5.052, -2.327, 12.848], [-12.152, 6.628, 14.503], [-9.862, 6.613, 14.686], [-12.702, 3.936, 15.295], [-10.457, 4.294, 14.664], [-7.798, 5.294, 14.98], [-12.711, 1.333, 14.907], [-10.13, 1.704, 14.531], [-7.944, 2.955, 15.143], [-12.602, 9.138, 14.923], [-12.282, -1.207, 14.815], [-9.558, -0.552, 14.646], [-7.548, 0.812, 14.591], [-10.103, -2.87, 15.3], [-14.954, 2.968, 15.021], [-15.493, 0.878, 14.056], [-13.409, 7.239, 16.346], [-11.161, 7.922, 16.282], [-14.029, 5.03, 16.538], [-11.25, 5.573, 16.465], [-8.962, 6.328, 16.702], [-13.644, 2.367, 16.721], [-11.184, 2.74, 16.386], [-9.181, 3.995, 16.607], [-6.813, 4.171, 16.793], [-13.652, -0.14, 16.544], [-11.064, 0.405, 16.295], [-8.856, 1.273, 16.534], [-11.419, -1.81, 16.767], [-9.049, -1.155, 16.656], [-8.598, -4.053, 16.493], [-12.846, 6.006, 18.377], [-10.472, 6.714, 18.377], [-12.833, 3.53, 18.377], [-10.46, 4.237, 18.377], [-8.086, 4.945, 18.377], [-12.82, 1.052, 18.377], [-10.446, 1.76, 18.377], [-8.073, 2.468, 18.377], [-12.859, 8.484, 18.377], [-12.807, -1.425, 18.377], [-10.434, -0.717, 18.377], [-8.06, -0.009, 18.377], [-10.42, -3.194, 18.377], [-15.207, 2.822, 18.377], [-15.194, 0.345, 18.377], [-14.04, 6.891, 20.395], [-11.666, 7.599, 20.395], [-14.027, 4.414, 20.395], [-11.653, 5.122, 20.395], [-9.279, 5.83, 20.395], [-14.014, 1.937, 20.395], [-11.64, 2.645, 20.395], [-9.266, 3.353, 20.395], [-6.892, 4.06, 20.395], [-14.001, -0.54, 20.395], [-11.627, 0.168, 20.395], [-9.253, 0.876, 20.395], [-11.614, -2.309, 20.395], [-9.24, -1.602, 20.395], [-9.227, -4.079, 20.395]]}, "structure_relaxed_by_DFT": {"cell_angstrom": [[-7.16, 5.308, 0.0], [-2.322, -10.616, 0.0], [0.0, 0.0, 25.895]], "elements": ["Zr", "Zr", "Zr", "O", "O", "O", "O", "O", "O", "O", "O", "O", "O", "O", "O", "Si", "Si", "Si", "Si", "Si", "Si", "O", "O", "O", "O", "O", "O", "O", "O", "O", "O", "O", "O", "Zr", "Zr", "Zr", "Zr", "Zr", "Zr", "O", "O", "O", "O", "O", "O", "O", "O", "O", "O", "O", "O", "Si", "Si", "Si", "Si", "Si", "Si", "O", "O", "O", "O", "O", "O", "O", "O", "O", "O", "O", "O", "Zr", "Zr", "Zr", "Fe", "Fe", "Fe", "Fe", "Fe", "Fe", "Fe", "Fe", "Fe", "Fe", "Fe", "Fe", "Fe", "Fe", "Fe", "Fe", "Fe", "Fe", "Fe", "Fe", "Fe", "Fe", "Fe", "Fe", "Fe", "Fe", "Fe", "Fe", "Fe", "Fe", "Fe", "Fe", "Fe", "Fe", "Fe", "Fe", "Fe", "Fe", "Fe", "Fe", "Fe", "Fe", "Fe", "Fe", "Fe", "Fe", "Fe", "Fe", "Fe", "Fe", "Fe", "Fe", "Fe", "Fe", "Fe", "Fe", "Fe", "Fe", "Fe", "Fe"], "positions_angstrom": [[-3.127, -3.85, 5.588], [-4.74, 1.458, 5.588], [-8.674, -3.85, 5.588], [-2.134, -2.098, 5.5], [-6.069, -7.406, 5.5], [-7.682, -2.098, 5.5], [-0.579, -0.001, 5.5], [-4.514, -5.309, 5.5], [-6.127, -0.001, 5.5], [-6.362, 2.661, 5.89], [-3.137, -7.955, 5.89], [-4.75, -2.647, 5.89], [-1.56, -5.011, 6.271], [-3.173, 0.297, 6.271], [-7.108, -5.011, 6.271], [-1.833, -0.696, 6.243], [-5.768, -6.004, 6.243], [-7.381, -0.696, 6.243], [-4.689, -2.692, 7.475], [-6.302, 2.616, 7.475], [-3.076, -8.001, 7.475], [-3.359, -3.679, 7.636], [-4.972, 1.629, 7.636], [-8.907, -3.679, 7.636], [-1.708, -0.789, 7.909], [-5.643, -6.097, 7.909], [-7.256, -0.789, 7.909], [-7.579, 2.037, 8.271], [-4.353, -8.579, 8.271], [-5.966, -3.271, 8.271], [-4.506, -1.303, 8.271], [-6.119, 4.005, 8.271], [-2.894, -6.611, 8.271], [-1.839, -4.806, 8.592], [-3.452, 0.502, 8.592], [-7.386, -4.806, 8.592], [-0.723, -1.53, 9.645], [-4.672, -6.816, 9.665], [-6.262, -1.516, 9.646], [-3.592, -5.037, 10.087], [-5.186, 0.269, 10.087], [-9.156, -5.019, 9.954], [-2.122, -3.075, 10.092], [-3.738, 2.249, 10.088], [-7.697, -3.048, 9.954], [-2.474, -0.233, 10.296], [-6.403, -5.53, 10.4], [-8.013, -0.21, 10.301], [-6.352, 2.65, 10.671], [-3.152, -7.942, 10.614], [-4.741, -2.655, 10.671], [-3.433, -3.627, 10.888], [-5.04, 1.681, 10.886], [-9.012, -3.6, 10.7], [-2.307, -0.286, 11.922], [-6.254, -5.639, 12.038], [-7.914, -0.354, 11.927], [-0.952, -1.204, 11.878], [-4.954, -6.604, 12.091], [-6.64, -1.38, 11.878], [-3.376, -3.649, 12.514], [-5.006, 1.625, 12.51], [-8.858, -3.715, 12.296], [-3.469, -1.012, 12.769], [-7.538, -6.258, 12.846], [-2.063, -6.202, 12.686], [-7.567, 0.969, 12.784], [-2.184, 1.128, 12.674], [-6.045, -4.234, 12.852], [-6.738, 2.877, 12.795], [-3.383, -7.771, 12.796], [-5.071, -2.338, 12.798], [-12.253, 6.46, 14.772], [-9.768, 6.761, 14.82], [-12.384, 3.865, 15.231], [-10.033, 4.313, 14.767], [-7.646, 5.125, 15.111], [-12.796, 1.252, 14.999], [-10.157, 1.85, 14.764], [-7.692, 2.714, 15.218], [-12.448, 9.205, 15.01], [-12.098, -1.334, 15.041], [-9.684, -0.616, 14.845], [-7.404, 0.318, 14.781], [-9.865, -3.004, 15.253], [-14.683, 3.123, 15.112], [-15.272, 1.003, 14.004], [-13.49, 7.134, 16.945], [-11.157, 7.847, 16.81], [-13.563, 4.722, 17.0], [-11.155, 5.384, 16.878], [-8.794, 6.059, 17.003], [-13.484, 2.218, 17.041], [-11.123, 2.836, 16.95], [-8.839, 3.606, 16.992], [-6.421, 4.262, 17.041], [-13.518, -0.281, 16.894], [-11.13, 0.4, 16.815], [-8.774, 1.106, 16.875], [-11.121, -2.062, 17.022], [-8.733, -1.349, 17.006], [-8.614, -3.921, 16.949], [-12.346, 6.247, 18.962], [-9.972, 6.955, 18.962], [-12.333, 3.77, 18.962], [-9.959, 4.478, 18.962], [-7.585, 5.186, 18.962], [-12.32, 1.293, 18.962], [-9.946, 2.001, 18.962], [-7.572, 2.709, 18.962], [-12.359, 8.724, 18.962], [-12.307, -1.184, 18.962], [-9.933, -0.476, 18.962], [-7.56, 0.232, 18.962], [-9.92, -2.953, 18.962], [-14.707, 3.062, 18.962], [-14.694, 0.585, 18.962], [-13.54, 7.132, 20.98], [-11.166, 7.84, 20.98], [-13.526, 4.655, 20.98], [-11.153, 5.363, 20.98], [-8.779, 6.07, 20.98], [-13.514, 2.178, 20.98], [-11.14, 2.886, 20.98], [-8.766, 3.593, 20.98], [-6.392, 4.301, 20.98], [-13.5, -0.299, 20.98], [-11.127, 0.408, 20.98], [-8.753, 1.116, 20.98], [-11.114, -2.069, 20.98], [-8.74, -1.361, 20.98], [-8.727, -3.838, 20.98]]}, "run_times": ["search of a film's placings with PET-MAD (132 atoms): 239 s on 16 vCPUs (AMD EPYC).", "r²SCAN+rVV10 relaxation of a slab (132 atoms): 2,991 s on 60 vCPUs (AMD EPYC).", "r²SCAN+rVV10 relaxation of a slab, 4 runs (60 to 72 atoms): 58 to 1,356 s each on 16 vCPUs (AMD EPYC, Intel Xeon).", "r²SCAN+rVV10 levels of a slab (132 atoms): 147 s on 60 vCPUs (Intel Xeon)."]}